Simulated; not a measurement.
{"material": "amorphous Zr₀.₈Si₀.₂O₂ on InP", "family": "amorphous insulators on silicon, germanium and other cubic channels", "design": {"channel": "InP", "host": "Zr", "guest": "Si", "share": 0.2, "nitrogen": 0}, "what": "one cell of amorphous Zr₀.₈Si₀.₂O₂", "formula": "Zr28O70Si7", "method": "Quenched from the melt with the learned potential PET-MAD, which also gave the vibrations, and relaxed with its cell in r²SCAN (our DFT code). The gap with vibrations is from one snapshot, so its difference from the gap at rest is noisy. A gap is at Γ. It passes over one filled level for every 20 anions, and up to as many empty ones that are spread over fewer than ten atoms. The optical permittivity is from r²SCAN in VASP.", "check_against_measurements": {"summary": "This method failed its check, against internal photoemission from one group on 12 channels and photoemission from seven groups on silicon. Between channels, a change in the insulator's conduction edge over the channel's valence edge was 0.68 eV off (root mean square), where 0.5 was allowed and predicting no change gives 0.70. A change of insulator was 0.69 eV off for electrons, against 0.64, and 0.87 for holes, against 0.92. Without silica, both were about twice as far off as predicting no change. Against internal photoemission, the conduction edges of insulators other than silica lay 0.5 eV too low on silicon, on average, and 0.5 eV too high on germanium. Barriers for holes were 0.7 eV too high on average, and Al₂O₃'s and HfO₂'s on silicon 0.9 to 2.3 eV too high. Nine of the alloy channels weren't compared, SiGe among them. The channel's gap, which the barrier for electrons subtracts, is unchecked, as are the density, the permittivity and the bonds.", "properties": {}}, "caveats": ["By our own rule, a cell is partly crystallised if its cations' strongest Bragg peak is over half a perfect crystal's. Glassy ones have 0.15 to 0.4 of it, and some lie between.", "The hybrid's gaps of these glasses can miss those of real films by about 2 eV either way. Silica's is 9.9 eV against a measured 8.9 (Afanas'ev and Stesmans, 2000)."], "quench_ps": 13.8, "partly_crystallised": false, "density_g_cm3": 4.387, "optical_permittivity_zz": 3.801, "gap_ev": {"r2scan": 4.464, "hse06": 5.559, "dielectric_dependent_pbe0": 6.457, "dielectric_dependent_pbe0_with_vibrations": 6.169}, "cations": {"Si": {"anions_around": 4.0, "median_bond_angstrom": 1.629}, "Zr": {"anions_around": 6.071, "median_bond_angstrom": 2.105}}, "largest_force_left_ev_angstrom": 0.044, "structure_from_learned_potential": {"lattice_angstrom": [[11.414, 0.0, 0.0], [0.0, 11.414, 0.0], [0.0, 0.0, 11.414]], "sites_fractional": [["Si", 0.0727, 0.0759, 0.1355], ["O", 0.2447, 0.6171, 0.4743], ["O", 0.6917, 0.9755, 0.6245], ["Zr", 0.4375, 0.1913, 0.976], ["O", 0.6159, 0.6336, 0.7996], ["O", 0.5324, 0.2429, 0.6083], ["O", 0.2329, 0.9576, 0.8424], ["O", 0.0764, 0.3523, 0.8279], ["O", 0.1561, 0.0742, 0.2536], ["O", 0.023, 0.8791, 0.8427], ["O", 0.1677, 0.7691, 0.9907], ["O", 0.2837, 0.1764, 0.4248], ["O", 0.9668, 0.8728, 0.5135], ["O", 0.3812, 0.2473, 0.1438], ["Zr", 0.573, 0.0798, 0.3065], ["Si", 0.5117, 0.7329, 0.7812], ["Zr", 0.7843, 0.5745, 0.7338], ["O", 0.7785, 0.8618, 0.39], ["Si", 0.624, 0.6383, 0.2836], ["Zr", 0.7997, 0.1561, 0.1878], ["O", 0.1835, 0.5398, 0.6755], ["Zr", 0.0888, 0.7297, 0.1724], ["Zr", 0.9741, 0.4246, 0.2797], ["O", 0.7642, 0.6705, 0.2628], ["O", 0.7799, 0.9309, 0.8484], ["O", 0.6011, 0.6476, 0.4236], ["O", 0.7856, 0.6684, 0.5903], ["Zr", 0.5146, 0.3505, 0.2276], ["O", 0.2582, 0.6498, 0.1648], ["O", 0.1931, 0.4066, 0.173], ["O", 0.1248, 0.0859, 0.6665], ["O", 0.8968, 0.0219, 0.6695], ["Zr", 0.3548, 0.9837, 0.4521], ["Zr", 0.1025, 0.3781, 0.0169], ["O", 0.4239, 0.9764, 0.2766], ["Zr", 0.0663, 0.9174, 0.6546], ["O", 0.0779, 0.586, 0.2752], ["O", 0.4498, 0.1174, 0.8115], ["O", 0.216, 0.4982, 0.9387], ["Zr", 0.2345, 0.2497, 0.2552], ["Si", 0.1493, 0.6416, 0.5809], ["O", 0.9456, 0.0312, 0.188], ["Si", 0.9704, 0.3425, 0.7288], ["Zr", 0.5594, 0.8799, 0.0341], ["Zr", 0.0632, 0.9382, 0.3614], ["Zr", 0.5383, 0.0823, 0.6555], ["O", 0.9112, 0.4656, 0.7011], ["Zr", 0.4072, 0.3122, 0.5102], ["O", 0.269, 0.2748, 0.642], ["O", 0.6883, 0.1238, 0.7779], ["Zr", 0.7344, 0.2631, 0.8825], ["Zr", 0.3193, 0.6395, 0.9925], ["Zr", 0.7992, 0.8351, 0.2076], ["Zr", 0.1116, 0.1897, 0.5118], ["O", 0.5983, 0.504, 0.2392], ["O", 0.106, 0.322, 0.3696], ["O", 0.5261, 0.0371, 0.4741], ["O", 0.5163, 0.249, 0.3706], ["O", 0.1907, 0.8434, 0.2608], ["O", 0.4847, 0.7486, 0.645], ["O", 0.5052, 0.0433, 0.0332], ["O", 0.0225, 0.6339, 0.5225], ["O", 0.5637, 0.755, 0.2178], ["O", 0.8744, 0.5115, 0.3838], ["O", 0.7045, 0.4324, 0.8323], ["O", 0.2743, 0.2341, 0.8989], ["O", 0.5408, 0.8469, 0.8599], ["O", 0.724, 0.8013, 0.0396], ["Zr", 0.2502, 0.5341, 0.3079], ["O", 0.0954, 0.2119, 0.0994], ["O", 0.626, 0.2164, 0.1881], ["O", 0.9437, 0.7972, 0.0864], ["O", 0.4046, 0.7981, 0.0634], ["O", 0.4318, 0.4783, 0.5409], ["O", 0.8103, 0.2027, 0.0216], ["O", 0.0215, 0.2969, 0.6057], ["O", 0.3514, 0.3841, 0.3308], ["O", 0.3665, 0.0302, 0.6269], ["O", 0.4166, 0.4159, 0.7892], ["O", 0.8756, 0.2847, 0.2601], ["O", 0.3817, 0.814, 0.4315], ["O", 0.4505, 0.5274, 0.0338], ["O", 0.6862, 0.9797, 0.1847], ["Zr", 0.3796, 0.7874, 0.246], ["Zr", 0.8202, 0.9959, 0.4896], ["O", 0.8784, 0.2557, 0.7882], ["O", 0.4045, 0.6578, 0.8412], ["O", 0.9822, 0.0871, 0.4384], ["O", 0.1117, 0.988, 0.0335], ["Zr", 0.8675, 0.8053, 0.9285], ["O", 0.9746, 0.4505, 0.0937], ["Zr", 0.8745, 0.6774, 0.4426], ["Zr", 0.245, 0.4114, 0.7683], ["Zr", 0.2751, 0.1132, 0.7628], ["Si", 0.1395, 0.895, 0.9278], ["O", 0.1602, 0.7697, 0.6436], ["O", 0.4021, 0.6233, 0.3177], ["O", 0.1773, 0.962, 0.4895], ["O", 0.5641, 0.3105, 0.961], ["Si", 0.7736, 0.014, 0.7384], ["O", 0.969, 0.7948, 0.2998], ["O", 0.8726, 0.6578, 0.8525], ["Zr", 0.534, 0.4853, 0.8853], ["Zr", 0.4444, 0.6507, 0.5014], ["O", 0.7416, 0.1006, 0.3715]]}, "structure_after_r2scan": {"lattice_angstrom": [[11.721, 0.033, 0.116], [0.033, 10.919, 0.265], [0.116, 0.265, 11.457]], "sites_fractional": [["Si", 0.0548, 0.0854, 0.1138], ["O", 0.2503, 0.6232, 0.4964], ["O", 0.6978, 0.9742, 0.6028], ["Zr", 0.4307, 0.1841, 0.9691], ["O", 0.6124, 0.6331, 0.804], ["O", 0.5395, 0.2325, 0.6178], ["O", 0.2322, 0.9384, 0.8514], ["O", 0.0588, 0.364, 0.8388], ["O", 0.1423, 0.0956, 0.2261], ["O", 0.0188, 0.8661, 0.8472], ["O", 0.164, 0.7493, 0.9967], ["O", 0.2922, 0.1797, 0.4261], ["O", 0.976, 0.8778, 0.5041], ["O", 0.383, 0.2458, 0.1343], ["Zr", 0.5768, 0.093, 0.3055], ["Si", 0.5071, 0.7328, 0.788], ["Zr", 0.7786, 0.5769, 0.7371], ["O", 0.798, 0.8841, 0.3837], ["Si", 0.6281, 0.6606, 0.284], ["Zr", 0.7971, 0.1821, 0.1815], ["O", 0.1819, 0.5318, 0.6927], ["Zr", 0.079, 0.7064, 0.1694], ["Zr", 0.9909, 0.4338, 0.3001], ["O", 0.7635, 0.6926, 0.2647], ["O", 0.7829, 0.8512, 0.7931], ["O", 0.5971, 0.6656, 0.4225], ["O", 0.7902, 0.68, 0.5905], ["Zr", 0.5101, 0.379, 0.2061], ["O", 0.2524, 0.6278, 0.1748], ["O", 0.1562, 0.3694, 0.1734], ["O", 0.1294, 0.0752, 0.6712], ["O", 0.8951, 0.0174, 0.6647], ["Zr", 0.3573, 0.9902, 0.4539], ["Zr", 0.071, 0.3975, 0.0238], ["O", 0.4205, 0.9936, 0.2793], ["Zr", 0.0579, 0.9136, 0.6548], ["O", 0.0891, 0.5896, 0.3148], ["O", 0.451, 0.1023, 0.8121], ["O", 0.2156, 0.4787, 0.9514], ["Zr", 0.254, 0.2468, 0.2524], ["Si", 0.1511, 0.6409, 0.598], ["O", 0.9364, 0.0358, 0.1846], ["Si", 0.9674, 0.3444, 0.7334], ["Zr", 0.5577, 0.8705, 0.0358], ["Zr", 0.0726, 0.9441, 0.3508], ["Zr", 0.5418, 0.0592, 0.6586], ["O", 0.9028, 0.4685, 0.6951], ["Zr", 0.4214, 0.3001, 0.5115], ["O", 0.276, 0.2638, 0.6435], ["O", 0.6907, 0.077, 0.7886], ["Zr", 0.7253, 0.2423, 0.8625], ["Zr", 0.3167, 0.6219, 0.0089], ["Zr", 0.8153, 0.8609, 0.2031], ["Zr", 0.1242, 0.1968, 0.5181], ["O", 0.6011, 0.5245, 0.2383], ["O", 0.1329, 0.3485, 0.3924], ["O", 0.5264, 0.0422, 0.4732], ["O", 0.5132, 0.2597, 0.3622], ["O", 0.1936, 0.8421, 0.2577], ["O", 0.4789, 0.7514, 0.6524], ["O", 0.5029, 0.037, 0.0426], ["O", 0.0277, 0.6378, 0.5412], ["O", 0.5596, 0.7745, 0.2123], ["O", 0.8812, 0.5171, 0.3944], ["O", 0.6876, 0.4193, 0.8038], ["O", 0.2696, 0.2156, 0.8906], ["O", 0.5364, 0.8519, 0.8595], ["O", 0.7304, 0.8271, 0.0376], ["Zr", 0.25, 0.5346, 0.3427], ["O", 0.0424, 0.2125, 0.0425], ["O", 0.6299, 0.2454, 0.1852], ["O", 0.9447, 0.7963, 0.0834], ["O", 0.401, 0.7835, 0.0655], ["O", 0.4321, 0.4734, 0.5289], ["O", 0.7933, 0.2046, 0.0105], ["O", 0.0381, 0.3008, 0.6206], ["O", 0.3541, 0.3926, 0.3055], ["O", 0.3741, 0.012, 0.6298], ["O", 0.4066, 0.4078, 0.7972], ["O", 0.9011, 0.3144, 0.2158], ["O", 0.3788, 0.8168, 0.4318], ["O", 0.4529, 0.4959, 0.0464], ["O", 0.6975, 0.0052, 0.1924], ["Zr", 0.3678, 0.7969, 0.2454], ["Zr", 0.8334, 0.0211, 0.4783], ["O", 0.8729, 0.2466, 0.779], ["O", 0.4091, 0.6488, 0.8579], ["O", 0.9937, 0.1091, 0.4345], ["O", 0.1019, 0.9776, 0.0336], ["Zr", 0.8663, 0.7802, 0.9308], ["O", 0.0057, 0.5364, 0.117], ["Zr", 0.8891, 0.6894, 0.4507], ["Zr", 0.2379, 0.3887, 0.7816], ["Zr", 0.2809, 0.0916, 0.7616], ["Si", 0.1306, 0.8815, 0.9322], ["O", 0.1631, 0.7725, 0.6571], ["O", 0.397, 0.6313, 0.3248], ["O", 0.1797, 0.9751, 0.4778], ["O", 0.5641, 0.2944, 0.9494], ["Si", 0.7729, 0.9784, 0.7219], ["O", 0.9773, 0.7969, 0.2946], ["O", 0.8589, 0.6159, 0.8829], ["Zr", 0.529, 0.4737, 0.881], ["Zr", 0.4476, 0.658, 0.5043], ["O", 0.7453, 0.1328, 0.3697]]}, "run_times": ["r²SCAN and HSE06 on the channel's crystal in our DFT code (8 atoms): 28 s on 16 vCPUs (AMD EPYC).", "melt, quench and vibrations of the glass with PET-MAD, 6 runs (105 atoms): 1,976 to 2,163 s each on 4 vCPUs (AMD EPYC).", "r²SCAN relaxation of the glass in our DFT code, 6 runs (105 atoms): 172 to 545 s each on 16 vCPUs (AMD EPYC, Intel Xeon).", "levels of the glass in our DFT code, once with HSE06 and twice with dielectric-dependent PBE0, 6 runs (105 atoms): 219 to 463 s each on 16 vCPUs (AMD EPYC, Intel Xeon).", "melt and quench of the insulator on the channel with PET-MAD, 10 runs (235 atoms): 772 to 1,192 s each on 16 vCPUs (AMD EPYC, Intel Xeon).", "r²SCAN relaxation of the stack in our DFT code, 10 runs (235 atoms): 245 to 734 s each on 16 vCPUs (AMD EPYC, Intel Xeon)."]}